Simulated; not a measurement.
{"formula": "Y3Si4", "space_group": "Cmcm", "property": "optical response and colour of a metal", "method": {"name": "r²SCAN", "program": "dft", "known_error": "In our tests on 21 metals, its reflectance near 633 nm missed the measured one by 4 percentage points in the median, but by 19 to 28 in copper, TiN and AuAl₂, and in an earlier test by 38 in VN."}, "notes": ["The spectrum is that of independent particles, without local fields or spin–orbit coupling. The free electrons' damping isn't calculated, but taken as 0.1 eV. The transitions between bands are smeared by 0.1 eV, and their lifetimes, which would smooth peaks and dips, are left out.", "A reflectance is a flat surface's at normal incidence, and the colour is that of its mirror reflection in daylight. They and ε are means over polarisations. The film is free-standing and has that mean ε, and the sunlight is AM1.5G. The sphere is far smaller than the wavelength, and a value for a range is a mean over photon energy.", "The lowest plasmon is taken as the first energy at which ε₁ rises through zero with an ε₂ under 2, or under 5 if that zero is sharp. The strongest peak of energy loss can lie far higher. Over 8 eV ε₁ often grazes zero, so the plasmon can be many eV wide, and another zero could have counted. Its energy hasn't been tested against measurement."], "values": {"unscreened_plasma_energy_of_free_electrons_eV": 3.17, "least_unscreened_plasma_energy_over_polarisations_eV": 2.7, "polarisation_of_plasmon_and_onset": "along c", "lowest_plasmon_eV": 15.47, "interband_onset_eV": null, "reflectance_percent": {"450 nm": 51, "550 nm": 50, "633 nm": 55, "650 nm": 56}, "permittivity_at_633_nm": {"ε1": 0.32, "ε2": 22}, "interband_ε2": {"0.5 eV": 37, "0.75 eV": 28, "1 eV": 24, "1.25 eV": 26, "1.5 eV": 33, "2 eV": 20, "3 eV": 16, "5 eV": 9.6}, "colour_CIELAB": {"L*": 77, "a*": 3, "b*": 0, "C*": 3}, "sunlight_absorbed_by_an_opaque_piece_percent": 46, "daylight_through_a_10_nm_film_percent": 24, "width_of_hyperbolic_range_eV": 0.0, "absorption_of_a_small_sphere_in_water_um2_per_um3": {"400 to 700 nm": 13, "700 to 1350 nm": 4.0}, "mean_interband_ε2_from_800_to_2500_nm": 28}, "structure": {"cell": {"a": 3.995, "b": 10.528, "c": 13.698}, "sites": [["Y", "4c", 0, 0.024, 0.25], ["Y", "8f", 0, 0.3184, 0.0983], ["Si", "4a", 0, 0, 0], ["Si", "4c", 0, 0.7443, 0.25], ["Si", "8f", 0, 0.3938, 0.6068]], "relaxed_in": "r²SCAN", "starting_structure": "a calculated one, made by putting other elements into a structure from the Materials Project or the Crystallography Open Database and relaxing it with the learned potential PET-OMat"}, "ground_state": {"method": "r²SCAN", "program": "dft", "energy_above_hull_meV_per_atom": 43, "magnetic_order": "none"}, "notes_on_the_results": {"notes": ["The free electrons' plasma energy is 3.17 eV (3.2 along a, 2.7 along b and 3.6 along c). The plasmon is given for light polarised along c, where the crystal conducts best. That polarisation's ε₁ first rises through zero at 0.74 eV, but with an ε₂ of 37 that is too damped to count as a plasmon. The lowest zero that is sharp, or has little loss, is the plasmon at 15.47 eV.", "Up to 8 eV, the mean ε₂ of the transitions between bands has a local peak of 33 at 1.5 eV. For light polarised along c, the ε₂ of the transitions between bands is already over 1 at 0.3 eV, the lowest energy that is looked at, so no onset is given. A clear window, in which it stays under 1 just above the plasmon, is looked for only where the plasmon lies under 5 eV.", "At 633 nm, by axis, ε is 5.5 + 22i along a, −0.22 + 21i along b and −4.3 + 22i along c. Depending on the polarisation, it reflects 52% along a, 54% along b and 59% along c, a contrast of 7 points.", "The absorption of a small sphere of it in water has no strong, clear peak between 0.5 and 5 eV, but rises to 56 μm² per μm³ by 5 eV. The sphere's plasmon needs ε₁ near −3.5 and a small ε₂.", "From 1.52 eV to 2.46 eV, ε₁ is negative for one polarisation and positive for another, and that is the widest of several such stretches. But to count as hyperbolic it has to be larger in size than ε₂ in both, and no such range is 0.05 eV wide. Within that stretch it comes nearest at 1.84 eV, where ε is 8.6 + 23i along a, 0.85 + 25i along b and −5.1 + 25i along c."]}, "run_times": {"this_property": ["r²SCAN single point with independent-particle optics (14 atoms, 192 k-points, 113 empty bands): 51 min on 4 vCPUs (Intel Xeon)."]}}